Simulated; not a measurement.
{"formula": "C18H12BeN2O2S2", "space_group": "Aea2", "property": "relaxed structure and formation energy", "method": {"name": "r²SCAN+rVV10", "program": "dft", "known_error": "On molecular and organic crystals with hydrogen in our tests, none with a Hubbard U, it put 14 formation energies 0.1 eV per atom below their measured enthalpies, and made volumes 5% too small, on average. Its competing phases and elements may have used any of our builds. Put on one zero, their energies agreed within 0.13 meV per atom in nine of ten, but about one magnetic run in fifty ended in another state."}, "notes": ["The hull is built from a list of measured and predicted phases of these elements, in the same method. Most of those were relaxed by a learned potential and then loosely by DFT, which in a few left the potential's cell as it was.", "The formation energy leaves out zero-point energy, which matters with so much hydrogen.", "The cohesive energy is relative to free atoms, and not to free molecules.", "An organic compound can lie far above the hull and still keep, since its bonds change only over high barriers.", "The groups are judged by their atoms' distances, and leave out bonds to metals.", "A label such as H1 counts that element's sites, in the structure's order.", "The formation energy is relative to N₂ molecules, H₂ molecules, hcp Be, graphite, O₂ molecules and orthorhombic S₈.", "Our list of phases has no other structure of this formula, so none was compared.", "In a crystal of molecules, the gap in r²SCAN+rVV10 was typically 35 to 45% narrower than by G₀W₀ in our tests."], "structure": {"cell": {"a": 10.049, "b": 13.873, "c": 11.163}, "sites": [["N", "8b", 0.1303, 0.042, 0.0019], ["H", "8b", 0.0604, 0.1018, 0.2219], ["H", "8b", 0.1425, 0.2701, 0.2188], ["H", "8b", 0.1374, 0.4418, 0.8461], ["H", "8b", 0.1181, 0.0092, 0.6927], ["H", "8b", 0.1743, 0.4167, 0.603], ["H", "8b", 0.248, 0.3167, 0.965], ["Be", "4a", 0, 0, 0.9164], ["C", "8b", 0.0027, 0.1771, 0.8421], ["C", "8b", 0.0102, 0.1565, 0.2746], ["C", "8b", 0.0571, 0.2501, 0.2726], ["C", "8b", 0.1001, 0.3685, 0.8445], ["C", "8b", 0.1148, 0.2028, 0.9135], ["C", "8b", 0.1614, 0.2981, 0.9121], ["C", "8b", 0.1775, 0.131, 0.9872], ["C", "8b", 0.1889, 0.0362, 0.6281], ["C", "8b", 0.2047, 0.4893, 0.581], ["O", "8b", 0.0454, 0.4106, 0.3388], ["S", "8b", 0.1801, 0.1507, 0.5706]], "relaxed_in": "r²SCAN+rVV10", "before_relaxation": {"source": "a measured one from the Crystallography Open Database", "space_group": "Aea2", "cell": {"a": 10.234, "b": 14.137, "c": 11.266}, "sites": [["N", "8b", 0.1287, 0.0416, 0], ["H", "8b", 0.0489, 0.1147, 0.2308], ["H", "8b", 0.1275, 0.2682, 0.2253], ["H", "8b", 0.13, 0.4264, 0.8489], ["H", "8b", 0.1339, 0.0081, 0.6815], ["H", "8b", 0.1795, 0.4266, 0.6024], ["H", "8b", 0.2323, 0.3087, 0.9619], ["Be", "4a", 0, 0, 0.9125], ["C", "8b", 0.0038, 0.175, 0.8409], ["C", "8b", 0.0073, 0.1618, 0.2774], ["C", "8b", 0.0544, 0.2536, 0.274], ["C", "8b", 0.099, 0.3631, 0.8472], ["C", "8b", 0.1121, 0.2004, 0.9133], ["C", "8b", 0.1586, 0.2932, 0.9144], ["C", "8b", 0.1739, 0.128, 0.9867], ["C", "8b", 0.1944, 0.0348, 0.627], ["C", "8b", 0.2016, 0.4896, 0.581], ["O", "8b", 0.0431, 0.4119, 0.3368], ["S", "8b", 0.1877, 0.1483, 0.5718]]}}, "values": {"formation_energy_eV_per_atom": -0.166, "energy_above_hull_meV_per_atom": 217, "cohesive_energy_eV_per_atom": 5.36, "band_gap_eV": 2.44, "gap_is_direct": false, "least_direct_gap_eV": 2.51, "density_g_per_cm3": 1.54, "volume_Å3_per_atom": 10.51, "magnetic_order": "none", "covalent_groups_of_non_metals_per_formula_unit": {"C9H6NOS": 2}, "dimensions_of_bonding": 0, "is_polar": true, "nearest_neighbours_Å": {"H–C": 1.08, "C–O": 1.31, "N–C": 1.33, "C–C": 1.36, "Be–O": 1.58, "C–S": 1.72}, "neighbours": {"N": "2 C at 1.33 and 1.37 Å (112° apart) and 1 Be at 1.72 Å", "H1, H2, H3, H4, H5 and H6": "1 C at 1.08 Å", "Be": "2 O at 1.58 Å and 2 N at 1.72 Å [BeO₂N₂ tetrahedron, angles 105 to 114°]", "C1": "1 O at 1.31 Å and 2 C at 1.41 and 1.43 Å", "C2, C3, C4 and C6": "1 H at 1.08 Å and 2 C at 1.38 to 1.41 Å (C–C–C 119 to 122°)", "C5": "3 C (1 at 1.40, 1 at 1.43 and 1 at 1.44 Å)", "C7": "1 N at 1.33 Å, 1 C at 1.44 Å (N–C–C 124°) and 1 S at 1.73 Å", "C8": "1 H at 1.08 Å, 1 C at 1.36 Å and 1 S at 1.72 Å (C–C–S 110°)", "C9": "1 H at 1.08 Å, 1 C at 1.36 Å and 1 N at 1.37 Å (C–C–N 115°)", "O": "1 C at 1.31 Å and 1 Be at 1.58 Å", "S": "2 C at 1.72 and 1.73 Å (91° apart)"}, "lowest_mixture_of_other_formulas": [{"formula": "C", "share_of_atoms": 0.473}, {"formula": "(NH4)2S", "space_group": "Fm-3m", "share_of_atoms": 0.223, "formation_energy_eV_per_atom": -0.377, "structure_is_from": "OQMD"}, {"formula": "Be(OH)2", "space_group": "P2_12_12_1", "share_of_atoms": 0.135, "formation_energy_eV_per_atom": -1.857, "structure_is_from": "the Materials Project"}, {"formula": "(NH4)2S5", "space_group": "P2_1/c", "share_of_atoms": 0.101, "formation_energy_eV_per_atom": -0.3, "structure_is_from": "the Materials Project"}, {"formula": "CH4", "space_group": "I-43m", "share_of_atoms": 0.068, "formation_energy_eV_per_atom": -0.258, "structure_is_from": "the Materials Project"}], "energy_above_that_mixture_meV_per_atom": 217}, "measured": ["Measured at 200 K: a = 10.234 Å, b = 14.137 Å and c = 11.266 Å (Chem.Commun., 2013; COD 7109152). The relaxed volume is 4.5% smaller. In the measured cell, the relaxed fractional coordinates put every atom but H within 0.09 Å of its measured place, and every H within 0.24 Å. A measured place of H is often rough, above all where it was found with X-rays, which hardly see H and put it too near the atom that it is bonded to."], "notes_on_the_results": {"notes": ["DFT reaches this structure both by itself and after a learned potential has taken the relaxation's first steps. No distortion of lower symmetry was looked for, except any that an order of spins or orbitals brings, so the crystal may be unstable against one.", "The strongest bonds, judged by their lengths, form separate BeC₁₈O₂N₂H₁₂S₂ groups, and the shortest contact between those is H–H at 2.22 Å. Between atoms other than H it is C–O at 3.26 Å.", "No moments survive from a start with parallel spins.", "The band gap is indirect, from the zone-boundary point k = (0, 1, 0) to Γ. The least direct gap lies at Γ. Here k is in the reciprocal axes of the conventional cell."]}, "run_times": {"relaxation_and_ground_state": ["The learned potential PET-MAD, first guess at the structure, which DFT may not use (74 atoms): 31 s on 4 vCPUs (Intel Xeon).", "r²SCAN+rVV10 single point, 2 runs (74 atoms, 16 k-points, spin-polarised): 34 to 43 s each on 16 vCPUs (Intel Xeon).", "r²SCAN+rVV10 relaxation, 4 runs (74 atoms): from 26 s (8 k-points, 8 steps) to 63 s (16 k-points, 11 steps) on 16 vCPUs (Intel Xeon), summing to 2.8 min.", "r²SCAN+rVV10 single point with band energies, 2 runs (74 atoms, 16 k-points): 44 s (bands at 16 k-points) and 51 s (bands at 36 k-points) on 16 vCPUs (Intel Xeon).", "Together these used 93 vCPU-minutes."]}}